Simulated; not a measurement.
{"material": "amorphous SiO₂/largely crystalline HfO₂ with an oxide layer of 75% Ba and 25% Po", "family": "dipole layers between amorphous silica and largely crystalline hafnia", "design": {"dopant": "Ba", "codopant": "Po", "share": 25}, "added_cations_1e14_per_cm2": {"Ba": 5.44, "Po": 1.81}, "method": "Learned potentials made this structure. NEP89 quenched the two films, and PET-MAD relaxed them, and then, with every mass set to 25 u, melted the middle of the stack at 5000 K, held it at 3200 K for 4.5 ps, cooled it to 1400 K in 9 ps and then to 100 K, and relaxed it. r²SCAN at 500 eV (PAW, Γ point, dipole correction) then relaxed it for up to 12 steps, towards 0.12 eV/Å. Atoms tagged 0 stayed where the potentials put them, and those tagged 2 moved as one body. The undoped stacks' and crystalline oxides' values were calculated beforehand in the DFT code, with the same PAW files. A threshold shift is the vacuum step of a blank, which is the same stack with a layer of HfO₂, less this stack's.", "check_against_measurements": "This method missed its check: for six elements, differences between mean shifts were 0.32 V off, where 0.25 was allowed and predicting no change gives 0.44. That supports a large change's direction, and not its size. The other quantities are unchecked. No measured shift was compared for Ba. No measured shift was compared for Po.", "limits": "There is no silicon channel, gate metal or fixed charge, and the layer was put at the interface by hand. The potentials have no explicit long-range electrostatics. PET-MAD's energies favour large dipoles more than r²SCAN's do, so it probably exaggerates differences between layers. The slab's free faces can set its gap. The melt's height is fixed by an assumed volume for each oxide, which the added thickness mostly repeats.", "note": "This is one small glass. Its step scatters from glass to glass by 0.6 to 1.2 V, depending on the layer, so only the mean of many is a prediction. A state's shares are as the DFT code divides it among the atoms, and another division would give other shares.", "zero_of_the_shifts": "The blank only adds HfO₂ to HfO₂, which should shift nothing, yet its vacuum step lies 0.26 ± 0.05 V from that of the stack with no layer, for an unknown cause. So the zero of these shifts is unsure by about that much, and those from the blank were mostly more negative than the measured ones.", "threshold_shift_of_all_cells_V": {"mean": -1.208, "standard_error": 0.083, "cells": 128, "mean_from_the_stack_with_no_layer": -0.944}, "r2SCAN": {"vacuum_step_hafnia_less_silica_eV": -0.223, "slab_gap_eV": 2.645, "highest_filled_state_shares": {"O": 0.91, "Si": 0.03, "Hf": 0.0, "Ba": 0.06, "Po": 0.0}, "lowest_empty_state_shares": {"O": 0.46, "Si": 0.04, "Hf": 0.0, "Ba": 0.03, "Po": 0.46}, "threshold_shift_V": -1.366, "largest_force_left_eV_per_angstrom": 0.116, "dopants": {"Ba": {"effective_coordination_number": 4.82, "oxygen_bond_angstrom": 2.671, "share_of_its_oxygens_on_Si": 0.56, "share_of_its_oxygens_on_Hf": 0.44}, "Po": {"effective_coordination_number": 3.95, "oxygen_bond_angstrom": 2.094, "share_of_its_oxygens_on_Si": 0.57, "share_of_its_oxygens_on_Hf": 0.14}}, "Si_O_Si_bridges": 42, "oxygens_on_one_Si": 12, "O_O_bonds": 0}, "structure_from_the_learned_potentials": {"cell_angstrom": [10.5, 10.5, 30.0], "elements": "O Si O O Si O O O O O O O Si Si O O Si Si O O Si O O O O O O Si Si O Si Si O Si Si Si O Si O O O Si Si O O O O O Si Si O O Si Si O O O O O O Si O O O O Si O O O O Si O O O O Hf O O Hf O O O O O O O Hf O O O O O O Hf O O O O Hf O O O Hf Hf O O Hf Hf O O O O O O O O Hf O Hf O Hf Hf O Hf O Hf O Hf O Hf Hf O Hf O O Hf O Hf Hf O O Hf O Hf Ba O Po O Ba Ba Ba O Po O O O O O O Ba O Ba", "tags": "111010100010011100000100100111111011000101011111000100100001010010110010122222112211112221212122112212111122211111121222122221212111212122211211111111111111111111", "positions_angstrom": [[5.424, 7.784, 12.176], [3.127, 9.867, 14.395], [9.334, 4.32, 12.696], [10.174, 3.996, 5.419], [8.637, 1.325, 14.447], [6.128, 1.006, 5.897], [5.698, 1.828, 10.371], [4.032, 7.667, 8.52], [0.287, 7.834, 7.735], [8.171, 8.088, 8.085], [5.13, 4.352, 10.272], [9.475, 1.37, 5.81], [5.433, 10.312, 6.791], [3.546, 4.448, 9.778], [9.873, 8.261, 10.015], [9.804, 2.177, 11.24], [9.619, 8.668, 8.485], [2.504, 10.096, 7.053], [2.319, 4.42, 5.798], [2.261, 8.677, 6.251], [0.765, 8.012, 6.191], [6.838, 7.053, 10.092], [1.303, 0.606, 6.68], [10.314, 9.224, 5.58], [7.995, 8.509, 11.928], [5.412, 8.695, 6.474], [7.575, 3.194, 5.721], [4.299, 8.83, 11.735], [5.991, 3.29, 11.121], [7.309, 5.999, 12.409], [1.317, 1.403, 15.114], [8.786, 0.904, 11.391], [10.114, 4.352, 10.104], [4.936, 7.294, 7.216], [6.902, 7.325, 11.664], [9.125, 3.663, 11.22], [6.409, 2.52, 8.023], [6.594, 1.3, 9.085], [6.242, 6.45, 7.663], [2.699, 3.272, 10.529], [8.523, 5.543, 8.643], [9.587, 8.626, 11.571], [10.264, 0.127, 6.464], [7.938, 0.809, 9.982], [5.858, 3.332, 12.723], [1.364, 0.306, 16.327], [2.187, 0.632, 13.889], [2.983, 5.86, 10.195], [9.132, 2.937, 6.128], [0.816, 5.0, 6.051], [6.099, 10.469, 8.274], [2.855, 8.349, 11.008], [6.217, 2.586, 6.398], [9.75, 4.507, 8.517], [2.262, 8.588, 14.886], [9.269, 3.171, 7.732], [0.504, 5.069, 7.649], [4.152, 6.164, 6.34], [0.719, 6.55, 5.487], [4.67, 9.61, 10.332], [3.755, 4.588, 6.57], [4.005, 9.731, 13.015], [2.544, 9.824, 8.645], [3.454, 4.271, 8.134], [0.035, 7.779, 12.508], [7.463, 6.754, 8.656], [7.604, 3.573, 10.747], [10.276, 1.484, 14.519], [3.888, 0.28, 6.65], [4.923, 3.544, 6.072], [3.476, 8.773, 9.515], [9.679, 10.195, 7.927], [1.173, 0.722, 20.515], [2.68, 2.449, 22.561], [10.455, 2.44, 22.756], [4.085, 7.69, 23.051], [2.713, 0.692, 24.512], [7.964, 0.692, 24.512], [10.307, 4.259, 19.414], [3.748, 0.622, 20.976], [10.448, 5.937, 22.76], [7.958, 4.191, 24.527], [1.12, 9.205, 18.705], [6.451, 0.617, 20.749], [3.894, 5.477, 19.481], [3.807, 7.68, 17.563], [9.331, 4.187, 23.051], [2.708, 4.189, 24.522], [0.274, 0.686, 24.571], [1.143, 2.903, 18.715], [2.672, 5.935, 22.564], [4.858, 4.031, 16.831], [7.922, 5.935, 22.566], [7.638, 5.918, 20.39], [7.931, 2.451, 22.565], [10.455, 9.435, 22.752], [6.305, 6.003, 18.666], [3.728, 7.785, 20.783], [1.422, 2.44, 24.143], [7.961, 7.688, 24.516], [1.06, 5.9, 18.899], [5.52, 7.695, 24.581], [4.99, 7.45, 19.2], [2.424, 9.102, 17.089], [8.916, 2.89, 18.886], [9.095, 4.234, 21.014], [4.084, 4.191, 23.051], [6.673, 2.443, 24.148], [5.201, 9.44, 22.759], [3.389, 10.125, 18.68], [5.979, 9.368, 18.856], [8.728, 8.984, 18.658], [9.065, 5.91, 18.94], [1.444, 4.237, 20.885], [8.73, 6.346, 15.047], [0.27, 7.688, 24.576], [5.318, 4.065, 18.717], [5.524, 0.691, 24.573], [9.336, 7.686, 23.048], [5.517, 4.191, 24.58], [7.654, 9.382, 20.399], [4.09, 0.693, 23.047], [2.709, 7.688, 24.518], [6.668, 5.94, 24.151], [5.206, 2.444, 22.758], [7.703, 2.354, 20.39], [5.198, 5.943, 22.765], [2.275, 9.594, 20.405], [2.679, 9.438, 22.563], [2.283, 6.093, 20.507], [10.279, 7.652, 19.121], [1.164, 7.778, 20.696], [1.421, 9.436, 24.143], [3.931, 2.648, 19.392], [7.931, 9.438, 22.564], [2.212, 2.384, 20.374], [0.267, 4.187, 24.577], [9.341, 0.687, 23.046], [6.671, 9.44, 24.145], [6.518, 7.616, 20.675], [9.062, 7.702, 20.885], [1.417, 5.935, 24.147], [6.559, 4.144, 20.488], [5.019, 0.731, 19.375], [7.008, 8.744, 16.468], [0.7, 7.685, 16.895], [7.765, 4.789, 14.024], [8.114, 1.037, 12.864], [1.992, 1.142, 11.127], [1.448, 5.614, 11.942], [2.381, 4.976, 16.709], [9.905, 10.228, 11.536], [0.106, 7.554, 14.878], [8.115, 0.167, 15.428], [7.954, 2.743, 14.877], [6.327, 2.176, 18.704], [1.178, 5.958, 14.566], [4.059, 10.176, 15.675], [8.913, 0.636, 20.799], [5.036, 2.27, 15.048], [2.069, 2.771, 15.383], [10.05, 0.781, 18.111]]}, "structure_after_r2SCAN": {"cell_angstrom": [10.5, 10.5, 30.0], "elements": "O Si O O Si O O O O O O O Si Si O O Si Si O O Si O O O O O O Si Si O Si Si O Si Si Si O Si O O O Si Si O O O O O Si Si O O Si Si O O O O O O Si O O O O Si O O O O Si O O O O Hf O O Hf O O O O O O O Hf O O O O O O Hf O O O O Hf O O O Hf Hf O O Hf Hf O O O O O O O O Hf O Hf O Hf Hf O Hf O Hf O Hf O Hf Hf O Hf O O Hf O Hf Hf O O Hf O Hf Ba O Po O Ba Ba Ba O Po O O O O O O Ba O Ba", "tags": "111010100010011100000100100111111011000101011111000100100001010010110010122222112211112221212122112212111122211111121222122221212111212122211211111111111111111111", "positions_angstrom": [[5.368, 7.865, 12.177], [2.912, 10.019, 14.288], [9.219, 4.348, 12.665], [10.174, 3.996, 5.419], [8.446, 1.361, 14.322], [6.128, 1.006, 5.897], [5.696, 1.83, 10.359], [4.032, 7.667, 8.52], [0.287, 7.834, 7.735], [8.171, 8.088, 8.085], [5.115, 4.372, 10.212], [9.475, 1.37, 5.81], [5.433, 10.312, 6.791], [3.52, 4.456, 9.777], [9.864, 8.308, 10.006], [9.758, 2.179, 11.221], [9.619, 8.668, 8.485], [2.504, 10.096, 7.053], [2.319, 4.42, 5.798], [2.261, 8.677, 6.251], [0.765, 8.012, 6.191], [6.807, 7.084, 10.071], [1.303, 0.606, 6.68], [10.314, 9.224, 5.58], [7.951, 8.488, 11.926], [5.412, 8.695, 6.474], [7.575, 3.194, 5.721], [4.226, 8.885, 11.721], [5.966, 3.314, 11.068], [7.122, 5.996, 12.387], [1.1, 1.605, 14.86], [8.729, 0.916, 11.361], [10.108, 4.343, 10.102], [4.936, 7.294, 7.216], [6.82, 7.344, 11.646], [9.082, 3.667, 11.199], [6.409, 2.52, 8.023], [6.594, 1.3, 9.085], [6.242, 6.45, 7.663], [2.715, 3.258, 10.534], [8.523, 5.543, 8.643], [9.535, 8.629, 11.548], [10.264, 0.127, 6.464], [7.945, 0.8, 9.927], [5.815, 3.389, 12.666], [1.099, 0.617, 16.149], [2.001, 0.771, 13.693], [2.927, 5.852, 10.206], [9.132, 2.937, 6.128], [0.816, 5.0, 6.051], [6.099, 10.469, 8.274], [2.813, 8.36, 10.98], [6.217, 2.586, 6.398], [9.75, 4.507, 8.517], [1.949, 8.814, 14.752], [9.269, 3.171, 7.732], [0.504, 5.069, 7.649], [4.152, 6.164, 6.34], [0.719, 6.55, 5.487], [4.648, 9.625, 10.312], [3.755, 4.588, 6.57], [3.857, 9.809, 12.953], [2.544, 9.824, 8.645], [3.454, 4.271, 8.134], [-0.021, 7.726, 12.42], [7.463, 6.754, 8.656], [7.576, 3.586, 10.68], [10.067, 1.632, 14.276], [3.888, 0.28, 6.65], [4.923, 3.544, 6.072], [3.464, 8.768, 9.508], [9.679, 10.195, 7.927], [0.587, 1.042, 20.207], [2.067, 2.758, 22.292], [9.841, 2.75, 22.487], [3.471, 7.999, 22.782], [2.099, 1.001, 24.243], [7.351, 1.001, 24.244], [9.723, 4.552, 19.138], [3.138, 0.966, 20.7], [9.835, 6.246, 22.491], [7.345, 4.5, 24.258], [0.55, 9.501, 18.466], [5.853, 0.934, 20.496], [3.35, 5.748, 19.285], [3.274, 7.892, 17.346], [8.718, 4.496, 22.782], [2.095, 4.498, 24.253], [-0.34, 0.995, 24.302], [0.596, 3.228, 18.404], [2.058, 6.244, 22.295], [4.456, 4.389, 16.573], [7.308, 6.244, 22.297], [7.073, 6.235, 20.132], [7.318, 2.76, 22.297], [9.842, 9.744, 22.483], [5.752, 6.334, 18.429], [3.122, 8.082, 20.539], [0.809, 2.749, 23.875], [7.348, 7.997, 24.248], [0.49, 6.201, 18.651], [4.906, 8.004, 24.312], [4.427, 7.755, 19.002], [1.918, 9.315, 16.91], [8.354, 3.171, 18.606], [8.51, 4.538, 20.734], [3.471, 4.5, 22.782], [6.06, 2.752, 23.879], [4.588, 9.749, 22.49], [2.865, 10.325, 18.481], [5.445, 9.659, 18.625], [8.17, 9.275, 18.4], [8.49, 6.213, 18.663], [0.844, 4.523, 20.607], [8.557, 6.3, 14.964], [-0.344, 7.998, 24.307], [4.791, 4.366, 18.492], [4.911, 1.0, 24.305], [8.723, 7.995, 22.779], [4.904, 4.5, 24.311], [7.073, 9.691, 20.139], [3.477, 1.002, 22.778], [2.096, 7.997, 24.25], [6.055, 6.249, 23.882], [4.592, 2.753, 22.489], [7.14, 2.644, 20.112], [4.584, 6.252, 22.496], [1.679, 9.895, 20.171], [2.066, 9.748, 22.294], [1.699, 6.386, 20.255], [9.719, 7.943, 18.885], [0.572, 8.07, 20.463], [0.808, 9.745, 23.874], [3.35, 2.943, 19.058], [7.318, 9.748, 22.295], [1.643, 2.684, 20.094], [-0.346, 4.496, 24.308], [8.728, 0.996, 22.777], [6.058, 9.749, 23.876], [5.935, 7.923, 20.459], [8.468, 7.996, 20.615], [0.804, 6.244, 23.879], [5.997, 4.438, 20.22], [4.447, 1.026, 19.121], [6.536, 8.918, 16.346], [0.208, 7.955, 16.692], [7.6, 4.755, 13.954], [7.922, 1.092, 12.743], [1.895, 1.113, 11.009], [1.434, 5.526, 12.029], [1.924, 5.086, 16.632], [9.83, 10.235, 11.586], [-0.26, 7.634, 14.711], [8.02, 0.162, 15.284], [7.762, 2.755, 14.815], [5.759, 2.457, 18.412], [0.924, 6.113, 14.525], [3.833, 10.397, 15.545], [8.324, 0.932, 20.514], [4.661, 2.497, 14.987], [1.867, 2.992, 15.002], [9.536, 1.072, 17.802]]}, "run_times": ["melt and quench of 2 cells with the learned potential PET-MAD, 64 runs (162 atoms): 1,970 to 12,846 s each on 4 vCPUs (AMD EPYC, Intel Xeon).", "r²SCAN relaxation, 128 runs (162 atoms): 371 to 2,532 s each on 16 vCPUs (AMD EPYC, Intel Xeon).", "HSE06 single point, 4 runs (162 atoms): 584 to 1,464 s each on 16 vCPUs (AMD EPYC, Intel Xeon)."]}